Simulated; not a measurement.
{"formula": "RhGa0.5Mg0.5", "space_group": "Pm-3m", "property": "random alloy", "of": {"alloy": "RhGa1-xMgx", "x": 0.5}, "method": {"name": "r²SCAN on a special quasirandom cell of 60 atoms, at 0 K and without the entropy of mixing", "program": "The DFT code, and icet 4.0 for the arrangement", "known_error": "We have no test on such alloys, and in our tests on eight alloys of two metals, the mixing energy missed the measured or fitted one by 17 meV per atom on average, and by 48 in Cu–Au."}, "notes": ["Neither end member was found to have moments, and the cell was calculated without spin.", "The distances are means over each shared site's 8 nearest atoms."], "structure": {"cell": {"a": 3.035}, "sites": [["Rh", "1a", 0, 0, 0], [{"Ga": 0.5, "Mg": 0.5}, "1b", 0.5, 0.5, 0.5]], "relaxed_in": "r²SCAN", "starting_structure": "one between the relaxed RhGa and MgRh, both begun in the structure of RhGa, which is a measured one from the Crystallography Open Database"}, "values": {"mixing_energy_meV_per_atom": -118.1, "interaction_parameter_eV_per_shared_site": -0.945, "formation_energy_eV_per_atom": -0.715, "density_g_per_cm3": 8.91, "volume_Å3_per_atom": 13.97, "volume_above_vegards_law_percent": -1.2, "mean_nearest_neighbour_distances_Å": {"Rh–Ga": 2.6, "Rh–Mg": 2.66}}, "ground_state": {"method": "r²SCAN", "program": "dft", "energy_above_hull_meV_per_atom": 16}, "notes_on_the_results": {"notes": ["Among measured and predicted phases the hull is of MgRh2Ga (Fm-3m), and lies 134 meV per atom below the end members in this structure, from which the mixing energy is taken.", "The mixing energy takes the end members on their usual meshes, and would be −118.5 meV per atom with them on the cell's own k-points. In our tests on small cells of metals, the k-points left errors of up to 4 meV per atom in the mixing energy.", "The structure is the supercell's average, in RhGa's symmetry, and the atoms lie up to 0.12 Å from its sites. A learned potential took the relaxation's first steps, and DFT finished it.", "The formation energy is relative to fcc Rh, α-Ga and hcp Mg.", "The crystal lies 16 meV per atom above another structure of this formula, one from the Materials Project in space group Fm-3m. That structure has a formation energy of −0.731 eV per atom and 13.9 Å³ per atom, and is listed with 4 atoms in its primitive cell. On its own mesh of k-points, that structure's gap is zero in r²SCAN."]}, "run_times": {"this_property": ["r²SCAN single point, 4 runs (2 atoms): from 3 s (2,048 k-points, spin-polarised, light settings) to 6 s (500 k-points, spin-polarised) on 4 vCPUs, summing to 18 s.", "r²SCAN relaxation, 2 runs (2 atoms): 4 s (3,456 k-points, 5 steps) and 8 s (8,788 k-points, 4 steps) on 4 vCPUs.", "r²SCAN single point with band energies (2 atoms, 1,458 k-points, bands at 288 k-points): 7 s on 4 vCPUs (Intel Xeon Platinum 8488C).", "The learned potential PET-MAD, first guess at the structure, which DFT may not use (2 atoms): 8 s on 4 vCPUs (AMD EPYC).", "r²SCAN single point, 6 runs (2 atoms): from 2 s (500 k-points, spin-polarised) to 17 s (3,600 k-points) on 4 vCPUs (AMD EPYC), summing to 43 s.", "r²SCAN single point (60 atoms, 120 k-points): 2.2 min on 16 vCPUs (AMD EPYC).", "r²SCAN relaxation, 2 runs (2 atoms, 4 steps): 4 s (3,456 k-points) and 5 s (6,750 k-points) on 4 vCPUs (AMD EPYC).", "r²SCAN relaxation (60 atoms, 60 k-points, 4 steps): 5.1 min on 16 vCPUs (Intel Xeon).", "r²SCAN single point with band energies (2 atoms, 1,458 k-points, bands at 231 k-points): 3 s on 4 vCPUs (AMD EPYC).", "The learned potential PET-MAD, relaxations of the shaken end members, with the choice of their supercell (60 atoms): 33 s on 4 vCPUs (AMD EPYC).", "icet and the learned potential PET-MAD, search for a special quasirandom structure, and its relaxation to start DFT from (60 atoms): 22 s on 4 vCPUs (AMD EPYC).", "Together these used 2.1 vCPU-hours.", "Its runs, timed or not, include those on its pure end members."]}}